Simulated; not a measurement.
{"formula": "NaAlP2O7", "space_group": "P2_1/c", "property": "Seebeck coefficient against doping and temperature", "of": {"carriers": "electrons"}, "method": {"name": "Boltzmann equation at a constant relaxation time, on HSE06's bands with spin–orbit coupling, as our own script fitted them to its levels and r²SCAN's", "program": "The DFT code and BoltzTraP2 26.3.1", "known_error": "In our only tests with gaps over 1 eV in r²SCAN, on three oxides and TiCoSb, whose gaps reach 2.2 eV, it fell short of all 14 measured coefficients, typically by a third. Our checks add no k-points between the lines that a note describes, so a value can occasionally be off by several times what they show, above all where many bands cross near an edge, as in a supercell."}, "notes": ["Each mass is that of one parabolic band with as many electrons and the same conductivity or Seebeck coefficient.", "The values without an axis are for grains of all orientations side by side. In so low a symmetry the axes are the conductivity's principal ones, which are found anew at each doping and temperature.", "While one sign of carrier conducts, the coefficient depends on how the relaxation time changes with energy, and not on its length. The second set of values has scattering in proportion to the density of states, which in doped crystals missed measurements by more, nearly always falling short, and sometimes had the wrong sign.", "The highest power factor is sought among the dopings of 10¹⁷ to 10²¹ per cm³ that give the coefficient the carriers' own sign, and leave the Fermi level within 0.5 eV of the gap.", "Doping only moves the Fermi level in the static crystal's bands, which is crude at 10²¹ per cm³. Phonon drag and polarons are left out, and whether the crystal can be so doped or so heated isn't calculated.", "The remaining notes are on the crystal's structure and ground state.", "The gap in r²SCAN is typically 20 to 30% too narrow, by our tests."], "caution": "Some of these results are doubtful; see the notes after them.", "structure": {"cell": {"a": 7.209, "b": 7.679, "c": 9.326, "beta": 111.75}, "sites": [["Na", "4e", 0.2091, 0.0248, 0.2033], ["Al", "4e", 0.2395, 0.0098, 0.7529], ["P", "4e", 0.1708, 0.7925, 0.4546], ["P", "4e", 0.4267, 0.2454, 0.0479], ["O", "4e", 0.0242, 0.5837, 0.8444], ["O", "4e", 0.1426, 0.6037, 0.3993], ["O", "4e", 0.1876, 0.6947, 0.1209], ["O", "4e", 0.3067, 0.2095, 0.8794], ["O", "4e", 0.3134, 0.136, 0.6136], ["O", "4e", 0.3779, 0.6453, 0.9411], ["O", "4e", 0.5002, 0.5814, 0.3559]], "relaxed_in": "r²SCAN", "starting_structure": "a measured one from the Crystallography Open Database"}, "values": {"net_doping_per_cm3": [1e+18, 1e+19, 1e+20, 1e+21], "seebeck_coefficient_microvolt_per_K": {"300 K": [-404, -213, -68, null], "600 K": [-494, -298, -124, null], "900 K": [-547, -350, -166, null]}, "seebeck_coefficient_with_scattering_by_density_of_states_microvolt_per_K": {"300 K": [-359, -172, -45, null], "600 K": [-447, -253, -88, null], "900 K": [-499, -302, -124, null]}, "seebeck_coefficient_by_axis_microvolt_per_K": {"best conducting": {"300 K": [-404, -213, -68, null], "600 K": [-494, -298, -124, null], "900 K": [-547, -350, -166, null]}, "second": {"300 K": [-403, -213, -68, null], "600 K": [-493, -298, -124, null], "900 K": [-547, -350, -166, null]}, "third": {"300 K": [-404, -213, -68, null], "600 K": [-493, -298, -124, null], "900 K": [-546, -350, -165, null]}}, "conductivity_over_relaxation_time_1e18_per_ohm_m_s": {"300 K": [0.056, 0.56, 5.4, null], "600 K": [0.055, 0.55, 5.3, null], "900 K": [0.054, 0.53, 5.2, null]}, "conductivity_over_relaxation_time_by_axis_1e18_per_ohm_m_s": {"best conducting": {"300 K": [0.059, 0.58, 5.7, null], "600 K": [0.057, 0.57, 5.6, null], "900 K": [0.056, 0.56, 5.5, null]}, "second": {"300 K": [0.055, 0.55, 5.3, null], "600 K": [0.053, 0.53, 5.2, null], "900 K": [0.052, 0.52, 5.1, null]}, "third": {"300 K": [0.055, 0.54, 5.3, null], "600 K": [0.053, 0.53, 5.2, null], "900 K": [0.052, 0.52, 5.1, null]}}, "fermi_level_above_the_conduction_band_bottom_eV": {"300 K": [-0.05, 0.01, 0.15, null], "600 K": [-0.17, -0.04, 0.14, null], "900 K": [-0.3, -0.12, 0.11, null]}, "conductivity_mass_in_electron_masses": {"300 K": [0.5, 0.51, 0.52, null], "600 K": [0.51, 0.52, 0.53, null], "900 K": [0.53, 0.53, 0.54, null]}, "seebeck_mass_in_electron_masses": {"300 K": [0.5, 0.5, 0.5, null], "600 K": [0.5, 0.5, 0.51, null], "900 K": [0.5, 0.5, 0.51, null]}, "highest_power_factor_over_relaxation_time_1e10_W_per_m_K2_s": {"300 K": 2.9, "600 K": 8.2, "900 K": 15}, "doping_at_that_power_factor_per_cm3": {"300 K": 3e+19, "600 K": 9e+19, "900 K": 2e+20}, "seebeck_coefficient_at_that_power_factor_microvolt_per_K": {"300 K": -135, "600 K": -134, "900 K": -134}, "gap_of_these_bands_eV": 7.46}, "ground_state": {"method": "r²SCAN", "program": "dft", "energy_above_hull_meV_per_atom": 0, "magnetic_order": "none"}, "notes_on_the_results": {"notes": ["The bands are r²SCAN's, corrected by a fit to HSE06's own levels at 36 k-points. Near the edges the fit misses a point that is left out of it by about 1 meV, on average.", "The bands have a gap of 7.46 eV, against a gap of 6.30 eV in r²SCAN with spin–orbit coupling.", "Within 0.3 eV of their bottom, the conduction bands have minima at Γ (one valley).", "The sums count the calculated bands' states within 1.2 eV of the band edges, with BoltzTraP2's limit on the Fermi function's argument (fd._FD_XMAX) set to 60. For the second set, our script finds the mean squared velocity at each energy in bins of 0.005 meV, on up to eight randomly shifted k-meshes.", "BoltzTraP2 interpolated the bands from 764 k-points that symmetry leaves distinct, and misses further points near the edges by about 1 meV. The crystal's lattice planes lie up to 8.7 Å apart, so each k-point near a band edge was put on a line of 16 across the zone, at right angles to those planes. As a check, the sums were repeated with lines of half as many, and with a Fourier series that is smoother from one line to the next, each time with other random shifts. That changes the given tables of Seebeck coefficients and conductivities by 4% or less, with a coefficient's size taken as at least 86 μV/K and at most 500.", "A null Seebeck coefficient at one doping is where the Fermi level would lie over 0.5 eV beyond the gap, which wasn't calculated."]}, "run_times": {"this_property": ["r²SCAN+SOC single point with band energies, 5 runs (44 atoms, 24 k-points): from 36 s (bands at 40 k-points) to 2.0 min (bands at 32 k-points) on 16 vCPUs, summing to 5.6 min.", "Gaussian-process model of a hybrid's correction to the bands, 3 runs: 1 to 2 s each on 4 vCPUs (Intel Xeon), summing to 4 s.", "HSE06+SOC single point with band energies, 5 runs (44 atoms, 12 k-points, bands at 6 k-points, light settings): 2.2 to 2.7 min each on 32 vCPUs (Intel Xeon), summing to 12 min.", "r²SCAN+SOC single point with band energies, 11 runs (44 atoms, 24 k-points): from 2.8 min (bands at 60 k-points) to 19 min (bands at 59 k-points) on 16 vCPUs (Intel Xeon), summing to 61 min.", "BoltzTraP2, band interpolation and Boltzmann transport, 3 runs (44 atoms, 18 bands): from 19 s to 21 s (both of those: 764 irreducible k-points) on 4 vCPUs (AMD EPYC), summing to 60 s.", "BoltzTraP2, band interpolation and search for valleys (44 atoms, 18 bands, 116 irreducible k-points): 3 s on 4 vCPUs (AMD EPYC).", "Together these used 24 vCPU-hours."]}}